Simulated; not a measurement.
{"formula": "Y6GaSn2", "space_group": "P-62m", "property": "a calculation that gave no result", "of": {"calculation": "magnetocrystalline anisotropy", "settings": {"functional": "r2SCAN", "self-consistent": false}}, "method": {"name": "magnetocrystalline anisotropy, for the crystal as relaxed in r²SCAN", "program": "dft"}, "notes": ["The remaining notes are on the crystal's structure and ground state.", "r²SCAN can give a metal moments that are too large, or that the real one lacks, and can choose the wrong order."], "structure": {"cell": {"a": 8.252, "c": 4.329}, "sites": [["Y", "3f", 0.4068, 0, 0], ["Y", "3g", 0.7542, 0, 0.5], ["Ga", "1a", 0, 0, 0], ["Sn", "2d", "1/3", "2/3", 0.5]], "relaxed_in": "r²SCAN", "starting_structure": "a calculated one from the Alexandria database"}, "ground_state": {"method": "r²SCAN", "program": "dft", "energy_above_hull_meV_per_atom": 0, "magnetic_order": "ferromagnetic"}, "notes_on_the_results": {"notes": ["The anisotropy is not settled, since the spins' response to spin–orbit coupling could not be solved."]}, "run_times": {"this_calculation": ["r²SCAN single point with force-theorem magnetic anisotropy, stopped by an error (9 atoms, 225 k-points, spin-polarised): 52 s on 16 vCPUs (AMD EPYC)."]}}